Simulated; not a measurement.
{"formula": "C4H6CuN8", "space_group": "P2_1/c", "property": "electronic permittivity and Born charges", "method": {"name": "HSE06 perturbation theory, with the ions held, on the structure from r²SCAN+rVV10, in its magnetic order", "program": "dft", "known_error": "In our tests of HSE06 on 15 magnetic insulators, beside four in which it gave no value or didn't finish, the electronic permittivity was typically 6% from the measured one, and no crystal's mean error was much over 10%, except in two compounds of Eu, whose values were 20 and 51% too high, but no tested crystal was molecular or hydrogen-bonded or was made of layers or chains."}, "notes": ["The indices and the reflectance, at normal incidence, hold well below the gap and above the vibrations, and the polarisability is by Clausius and Mossotti's relation. A single permittivity is a mean over directions, and the single index and the reflectance follow from the mean electronic permittivity. The principal indices are listed lowest first, and the birefringence is their spread.", "Tensors have x along a and y in the plane of a and b, and a Born tensor is that of the atom at its site's listed position, with a row for each direction of the field. An element's sites are numbered in the structure's order.", "The structure's stability wasn't tested in HSE06.", "The remaining notes are on the crystal's structure and ground state.", "Without a U, the gap in r²SCAN+rVV10 of a compound with moments on an open d shell can be several times too narrow.", "r²SCAN+rVV10 can choose the wrong magnetic order, or give one to a crystal that really has none."], "caution": "The crystal's structure or ground state is in some doubt; see the notes after the results.", "structure": {"cell": {"a": 6.709, "b": 9.668, "c": 6.736, "beta": 110.38}, "sites": [["Cu", "2a", 0, 0, 0], ["C", "4e", 0.1375, 0.2133, 0.4071], ["C", "4e", 0.2612, 0.505, 0.0179], ["N", "4e", 0.1141, 0.1667, 0.9052], ["N", "4e", 0.1482, 0.0826, 0.3792], ["N", "4e", 0.2788, 0.5922, 0.5501], ["N", "4e", 0.3565, 0.5941, 0.1282], ["H", "4e", 0.2956, 0.6905, 0.6088], ["H", "4e", 0.3075, 0.5959, 0.4107], ["H", "4e", 0.3938, 0.5317, 0.6522]], "relaxed_in": "r²SCAN+rVV10", "starting_structure": "a measured one from the Crystallography Open Database"}, "values": {"electronic_permittivity": 2.77, "refractive_index": 1.66, "principal_refractive_indices": [1.502, 1.58, 1.887], "birefringence": 0.386, "reflectance_below_the_gap": 0.062, "electronic_polarisability_Å3_per_formula_unit": 18.1, "electronic_permittivity_tensor": [[2.32, 0, 0.1], [0, 3.56, 0], [0.1, 0, 2.43]], "born_charges_e": [{"site": "Cu", "mean": 1.93, "tensor": [[1.68, 0.18, 0.01], [0.14, 2.42, -0.1], [0.01, 0.21, 1.71]]}, {"site": "C1", "mean": 1.56, "tensor": [[0.4, -0.54, -0.07], [-0.29, 3.96, 0.12], [-0.06, 0.07, 0.3]]}, {"site": "C2", "mean": 1.3, "tensor": [[0.72, 0.61, 0.49], [0.84, 1.94, 1.43], [0.54, 1.24, 1.25]]}, {"site": "N1", "mean": -1.22, "tensor": [[-0.55, -0.41, 0.05], [-0.24, -2.54, -0.03], [0.08, -0.02, -0.58]]}, {"site": "N2", "mean": -1.71, "tensor": [[-0.57, 0.7, -0.23], [0.7, -3.4, 0.57], [-0.31, 0.53, -1.16]]}, {"site": "N3", "mean": -0.8, "tensor": [[-0.83, -0.06, -0.04], [-0.09, -0.79, -0.09], [0.01, 0.14, -0.77]]}, {"site": "N4", "mean": -1.2, "tensor": [[-0.88, -0.13, -0.2], [-0.28, -1.54, -0.58], [-0.2, -0.4, -1.18]]}, {"site": "H1", "mean": 0.37, "tensor": [[0.22, 0.03, 0], [-0.07, 0.7, 0.01], [-0.01, -0.02, 0.19]]}, {"site": "H2", "mean": 0.39, "tensor": [[0.28, -0.04, -0.17], [-0.05, 0.23, 0.17], [-0.15, 0.03, 0.66]]}, {"site": "H3", "mean": 0.34, "tensor": [[0.36, -0.18, 0.16], [0.09, 0.22, -0.04], [0.1, -0.24, 0.43]]}]}, "ground_state": {"method": "r²SCAN+rVV10", "program": "dft", "energy_above_hull_meV_per_atom": 222, "magnetic_order": "ferromagnetic", "kind_of_order_is_decided_in_this_method": false}, "notes_on_the_results": {"notes": ["Light that passes straight through the layers has indices of 1.532 and 1.887, which differ by 0.356.", "The remaining notes are on the crystal's structure and ground state.", "Its volume ends 10% smaller and its cell's c ends 7% shorter than in the measured structure from which it began. The calculation leaves out thermal and zero-point expansion.", "The magnetic order is undecided, since the lowest states are too close to rank with confidence.", "The gap depends on the order: in r²SCAN+rVV10 and on the same k-points, another state, with opposed spins and no net moment, has a gap that is 0.08 eV wider."]}, "run_times": {"this_property": ["HSE06 single point (38 atoms, 12 k-points, spin-polarised): 69 s on 16 vCPUs (Intel Xeon).", "HSE06 DFPT permittivity and Born charges with their ground state (38 atoms, 12 k-points, further k-points of its own for the field's response, spin-polarised): 9.7 min on 32 vCPUs (Intel Xeon).", "Together these used 5.5 vCPU-hours."]}}